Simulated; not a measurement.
{"formula": "ZnMnTeSe", "space_group": "R3m", "property": "altermagnetism and spin splitting", "method": {"name": "r²SCAN+rVV10", "program": "dft", "known_error": "Its classing of a given order agreed with a second analysis for all 137 antiferromagnets in our tests, so it is as sure as the calculated order and structure."}, "notes": ["These values belong to the calculated collinear order, which may well not be the real one, and another order would have others.", "The values leave out spin–orbit coupling.", "The remaining notes are on the crystal's structure and ground state.", "Without a U, the gap in r²SCAN+rVV10 of a compound with moments on an open d shell can be several times too narrow.", "With spin–orbit coupling a gap in r²SCAN+rVV10 is usually too narrow, so it needn't be nearer the real one than the gap without.", "r²SCAN+rVV10 can choose the wrong magnetic order, or give one to a crystal that really has none."], "caution": "The crystal's structure or ground state is in some doubt; see the notes after the results.", "values": {"is_altermagnet": false, "largest_spin_moment_within_a_sphere_μB": 4.28}, "structure": {"cell": {"a": 4.222, "c": 20.557}, "sites": [["Zn", "3a", 0, 0, 0], ["Mn", "3a", 0, 0, 0.4881], ["Te", "3a", 0, 0, 0.6211], ["Se", "3a", 0, 0, 0.1193]], "relaxed_in": "r²SCAN+rVV10", "starting_structure": "a calculated one from the Alexandria database"}, "ground_state": {"method": "r²SCAN+rVV10", "program": "dft", "energy_above_hull_meV_per_atom": 37, "magnetic_order": "antiferromagnetic"}, "notes_on_the_results": {"notes": ["In the calculated order, spins are opposed in 2/3 of the Mn–Mn pairs at 4.22 Å. The real crystal's pattern can be another.", "It isn't an altermagnet, since a translation takes one spin's atoms to the other's, which makes the two spins' bands the same at every k-point. None of the orders that were searched is one.", "The remaining notes are on the crystal's structure and ground state.", "A non-collinear magnetic order, of which none was calculated, is likely to be lower.", "In its magnetic order, a distortion strains the crystal by up to 0.3%, which is averaged out in the structure that is given."]}}